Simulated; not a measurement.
{"formula": "Ca2InVO6", "space_group": "P2_1/c", "property": "lattice thermal conductivity", "of": {"temperature_K": 600}, "method": {"name": "the phonons' Boltzmann equation with three-phonon, four-phonon and isotope scattering, and wave-like tunnelling between branches, on forces from r²SCAN", "program": "The DFT code, phono3py 4.13 and FourPhonon 1.3, with our own scripts for the force constants", "known_error": "In our tests near 300 K, some in PBEsol, crystals that were too anharmonic for this method or had imaginary modes came out at 0.3 to 4 times the measured value."}, "notes": ["The crystal is taken as perfectly ordered, and any mixing of its elements on one kind of site, as in a solid solution, would usually lower the conductivity, and greatly if their masses differ widely.", "An element's sites are numbered in the order in which the structure lists them.", "Wavevectors q are in the reciprocal axes of the conventional cell.", "The remaining notes are on the crystal's structure and ground state.", "In our tests on thirteen oxides of pentavalent V, the gap in r²SCAN was from 13% narrower than the measured one to 30% wider, and more often wider."], "caution": "Some of these results are doubtful; see the notes after them.", "values": {"conductivity_W_per_m_K": null}, "structure": {"cell": {"a": 5.404, "b": 5.593, "c": 9.45, "beta": 125.08}, "sites": [["Ca", "4e", 0.2346, 0.0553, 0.7485], ["In", "2a", 0, 0, 0], ["V", "2d", 0.5, 0, 0.5], ["O", "4e", 0.172, 0.1861, 0.4534], ["O", "4e", 0.2641, 0.7207, 0.446], ["O", "4e", 0.3634, 0.0323, 0.2677]], "relaxed_in": "r²SCAN", "starting_structure": "a guess, made by putting other elements into a known structure and scaling its cell"}, "ground_state": {"method": "r²SCAN", "program": "dft", "energy_above_hull_meV_per_atom": 89, "magnetic_order": "none"}, "notes_on_the_results": {"notes": ["The conductivity isn't settled, since at 600 K the calculated widths of its phonons are on average 10.2% of their frequencies, and we trust this perturbation theory only up to 8%. The fitted force constants give no imaginary phonon.", "The solution itself came to 2.26 W/(m K), as a mean over directions. That and the figures below may be far off, and count as no values. In our tests, crystals that were too anharmonic mostly came out at 0.4 to 0.9 times their measured conductivities, but CuI at 4 times. The force constants were fitted to the forces in 70 randomly displaced supercells, with Born charges found by perturbation theory with r²SCAN.", "By direction, the solution came to 2.24 W/(m K) along a, 2.16 along b and 2.31 along c, and its principal values are 2.16, 2.24 and 2.38. The lowest lies along b.", "The heat capacity is 3.32 MJ/(m³ K). In displacements as large as classical thermal motion's, the cubic forces are 22% of the harmonic ones. The strongest bonds set that figure, which says little of a loosely held atom. Over all the modes, most of which carry little heat, the phonons' widths are on average 10.2% of their frequencies. Four-phonon collisions make 17% of the scattering of those that carry the heat.", "Half of the heat is carried by phonons below 69 cm⁻¹, and nine tenths below 251, in a spectrum that reaches 759. Half is carried by free paths of over 8.6 nm, in modes that hold 0.41% of the heat capacity. Half is carried by phonons that are faster than 3.5 km/s, and half by those that live longer than 1.8 ps. These medians follow whichever modes still carry the heat, so more scattering can raise them.", "By frequency, in steps of 50 cm⁻¹ from zero, the shares of the heat are 23, 45, 10, 7, 4, 2, 2 and 2%, with 4% above 400. By branch, counted from the lowest at each wavevector, the first 6 carry 23, 22, 24, 2, 2 and 2%, and the other 54 together 27%.", "These are the 8 modes with the largest shares of the heat on this mesh of 315 wavevectors, each with its number of equivalent wavevectors, its frequency, speed and lifetime, and their joint share: branch 3 at q = (1/9, 0, −1/45), ×2, 58 cm⁻¹, 7.1 km/s, 4.6 ps, 3.9%; branch 3 at q = (1/9, 0, −2/9), ×2, 60 cm⁻¹, 7.0 km/s, 4.4 ps, 3.7%; branch 3 at q = (0, 1/7, 0), ×2, 64 cm⁻¹, 7.1 km/s, 3.5 ps, 3.6%; branch 3 at q = (0, 0, 1/5), ×2, 67 cm⁻¹, 7.5 km/s, 3.4 ps, 3.4%; branch 1 at q = (0, 0, 1/5), ×2, 34 cm⁻¹, 3.8 km/s, 12 ps, 3.0%; branch 3 at q = (1/9, 1/7, −1/45), ×4, 85 cm⁻¹, 6.7 km/s, 1.8 ps, 2.5%; branch 2 at q = (1/9, 0, −1/45), ×2, 34 cm⁻¹, 4.2 km/s, 8.3 ps, 2.5%; branch 3 at q = (1/9, 1/7, −2/9), ×4, 90 cm⁻¹, 6.9 km/s, 1.5 ps, 2.3%. The modes nearest Γ also stand for the longer waves that the mesh misses, so their shares, and those of the lowest frequencies, depend on the mesh. The four-phonon rates are sampled at random, so the lifetime and share of a mode that is scattered mostly that way can be far off.", "It would be 12% higher without four-phonon scattering, the same with one isotope of each element, and the same by relaxation times, which treat every collision as resisting the flow. Tunnelling between modes gives 50% of it, or 1.1 W/(m K), which is left out of the shares of the heat above. Our own correction for the longest sound waves, which phono3py's mesh samples poorly, gives 9% of the conductivity. In grains of 100 nm, whose walls scatter every phonon, it is 2.12 W/(m K), or 94% as much. That includes 1.1 W/(m K) of tunnelling, which was calculated again with the walls' scattering added to the modes' widths. Of the heat in those grains, tunnelling aside, half is carried below 80 cm⁻¹ and nine tenths below 280, and the lowest three branches carry 64%. With tunnelling, the conductivity within such a grain is 2.11 W/(m K) along a, 2.04 along b and 2.14 along c. Tunnelling isn't calculated again for the mean values without four-phonon scattering and with one isotope of each element, but is held at 1.1 W/(m K).", "By the fitted force constants, the lowest optical mode at Γ is 100 cm⁻¹, with 46% of its kinetic energy on In, 22% on O (12% on O2), 19% on Ca and 13% on V; and the lowest mode of the waves that double the cell, at q = (0, 0, 1/2), is 74 cm⁻¹, moving the atoms mostly along a, with 40% of its kinetic energy on In, 25% on O, 23% on Ca and 13% on V. A mode can be low because its atoms are heavy, so these shares needn't show which atom is held most loosely.", "At 600 K its phonons are strongly damped. Heat then also shifts their frequencies, which is left out, and can change the value by a third or more.", "A separate calculation of its harmonic spectrum, by frozen waves, found no imaginary mode at its own wavevectors."]}, "run_times": {"this_property": ["Drawing of randomly displaced supercells: 2 s on 4 vCPUs (AMD EPYC).", "r²SCAN single point, 68 runs: from 7 s (80 atoms, 4 k-points) to 21 s (100 atoms, 6 k-points) on 16 vCPUs (AMD EPYC), summing to 15 min.", "r²SCAN single point, 6 runs (60 atoms, 6 k-points): 19 to 22 s each on 4 vCPUs (AMD EPYC), summing to 2.1 min.", "r²SCAN DFPT permittivity and Born charges with their ground state (20 atoms, 72 k-points, further k-points of its own for the field's response): 25 s on 16 vCPUs (AMD EPYC).", "phono3py and FourPhonon, phonon Boltzmann transport with three-phonon scattering and randomly sampled four-phonon processes, after a fit of force constants to given forces (20 atoms, 315 three-phonon q-points): 5.8 min on 16 vCPUs (AMD EPYC).", "Together these used 5.7 vCPU-hours."]}}